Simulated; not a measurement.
{"formula": "CuRh5S8", "space_group": "F-43m", "property": "electric field gradients and quadrupole couplings", "method": {"name": "r²SCAN", "program": "dft", "known_error": "In our tests on 74 crystals, none a known magnet or with a U, 83 quadrupole couplings lay typically 10% from the measured ones, but small ones can be far off, and in four salts with nearly degenerate d orbitals Fe's Mössbauer splittings were mostly 1.6 to 3 times too large."}, "notes": ["The gradients are for atoms at rest. Vzz is the tensor's principal value of largest size. A coupling is the size of eQVzz/h, for the isotope's tabulated quadrupole moment Q (Stone, IAEA, INDC(NDS)-0833, 2021). A site's number counts its element's sites in the structure's order.", "The gradients are those of the magnetic state, whose order, uneven filling of the orbitals or slight distortion can give a site a gradient or an asymmetry that the structure's symmetry forbids. Where it makes a site's atoms differ, the largest is given. An NQR line leaves out the hyperfine field of that order, which would split it.", "The remaining notes are on the crystal's structure and ground state.", "r²SCAN can give a metal moments that are too large, or that the real one lacks, and can choose the wrong order."], "caution": "Some of these results are doubtful; see the notes after them.", "values": {"sites": {"Cu": {"Vzz_1e21_V_per_m2": 0.03}, "Rh1": {"Vzz_1e21_V_per_m2": -0.01}, "Rh2": {"Vzz_1e21_V_per_m2": -4.31, "asymmetry": 0.0}, "S1": {"Vzz_1e21_V_per_m2": 3.26, "asymmetry": 0.03, "Vzz_axis": "along ⟨111⟩ (towards a neighbouring Rh)", "isotope": "33S", "quadrupole_coupling_size_MHz": 5.47, "highest_NQR_line_MHz": 2.74}, "S2": {"Vzz_1e21_V_per_m2": -0.35, "asymmetry": 0.25, "Vzz_axis": "towards a neighbouring Cu", "isotope": "33S", "quadrupole_coupling_size_MHz": 0.586, "highest_NQR_line_MHz": 0.296}}}, "structure": {"cell": {"a": 9.829}, "sites": [["Cu", "4a", 0, 0, 0], ["Rh", "4c", 0.25, 0.25, 0.25], ["Rh", "16e", 0.626, 0.626, 0.626], ["S", "16e", 0.3846, 0.3846, 0.3846], ["S", "16e", 0.866, 0.866, 0.866]], "relaxed_in": "r²SCAN", "starting_structure": "a calculated one from the Alexandria database"}, "ground_state": {"method": "r²SCAN", "program": "dft", "energy_above_hull_meV_per_atom": 40, "magnetic_order": "antiferromagnetic", "kind_of_order_is_decided_in_this_method": false}, "notes_on_the_results": {"notes": ["At S2, a coarser mesh of k-points changes the gradient by 5%.", "By Löwdin's projections, S1's p orbital along the axis of Vzz holds 1.42 electrons, and the two across it 1.50 each on average; S2's p orbital along the axis of Vzz holds 1.55 electrons, and the two across it 1.48 each on average. These counts move charge from anions to cations, so they compare only between sites with like neighbours, and to about 0.03 electron. In our tests an imbalance of under 0.2 electron followed the gradient poorly.", "At Cu, Rh1 and Rh2, a coarser mesh of k-points may change the gradient by up to a quarter, or by 0.04 × 10²¹ V/m² where it is small.", "At Cu the asymmetry comes out as 0.00, and 63Cu's coupling and highest NQR line as 0.166 and 0.083 MHz. Only Vzz is given as a value, and it shows only that the gradient is near zero, since in a metal so small a one may be mostly the k-mesh's noise.", "At Rh1 the asymmetry comes out as 0.00. Only Vzz is given as a value, and it shows only that the gradient is near zero, since in a metal so small a one may be mostly the k-mesh's noise.", "The remaining notes are on the crystal's structure and ground state.", "The magnetic order is undecided, since the lowest states are too close to rank with confidence.", "The Rh ions lie on a symmetry axis and, by a rough count from the net moment, may have their d level partly filled. Uniform strains that split it led to no clearly lower state, but no run started from a Jahn–Teller distortion that alternates from ion to ion. So r²SCAN could have missed a gap that needs such a distortion, or an order of the orbitals or charges.", "The ground state leaves out spin–orbit coupling, which is strong on Rh, and can change or remove the moments, and with them the order and any gap."]}, "run_times": {"this_property": ["r²SCAN single point with electric field gradients, 2 runs (28 atoms, spin-polarised): 39 s (108 k-points) and 62 s (216 k-points) on 16 vCPUs (AMD EPYC).", "r²SCAN single point (28 atoms, 216 k-points, spin-polarised): 73 s on 16 vCPUs (AMD EPYC).", "Together these used 46 vCPU-minutes."]}}